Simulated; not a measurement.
{"step": "CH2CCH* → CHCCH* + H*", "face": "TiN(100)", "about": "Part of a network of reactions for the thermal atomic layer deposition of TiN on itself. The slab was cut from the crystal at rev-vdW-DF2's lattice (a = 4.230 Å), and is 6.4 Å thick, with its lowest 50% of atoms held and N and Ti outermost. In rev-vdW-DF2 it had the lowest surface energy of 6 endings with the film's own formula, of 6 low-index faces that aren't polar, each in its smallest cell. In rev-vdW-DF2's tests of this slab with Cl, CO and an adatom, a finer k-mesh than the energies' moved an energy of adsorption by up to 0.03 eV (1.4%), a wider cell (where the site was the same) by 0.010 eV (0.5%), and more held layers by 0.12 eV (6.2%), where the percentages are of those energies' mean size. Its low work function can bring the program's warning of density in the vacuum, but 7.5 Å more vacuum moved the energies of NH₃, NH₂ and Br by under 0.001 eV (0.1% of their binding). Vibrations are taken on a rigid slab, so by the reduced mass the stretch of a bond to one of its N, other than H's, can be a quarter or more too low.", "method": "Plane-wave PAW DFT in our DFT code. rev-vdW-DF2 made the structures and vibrations, from starts that learned potentials proposed, and r²SCAN+rVV10, optB88-vdW and RPBE are single points on those structures. optB88-vdW is close kin to rev-vdW-DF2, so their agreement shows little, and RPBE has no dispersion, so it binds large fragments too weakly. A star marks what is adsorbed. Each fragment is alone in its cell on a clean face, where a film that grows is crowded and rough. Energies are electronic, with no zero-point energy unless they say so. The slab is Ti48N48, with its lowest 48 atoms held, in a cell of 1.07 nm² by 22.5 Å, with a dipole correction. Its k-mesh is 2×2 shifted for structures and 3×3 for energies, which are extrapolated from a Gaussian smearing of 0.2 eV. Each energy had a search for lower electronic states. rev-vdW-DF2's also tested for a magnet, and the other methods have spin only where it found one. Wavenumbers are with the slab held still, so by the reduced mass the stretch of a bond to one of its atoms is too low, by up to about half where that atom is much the lighter. Reactants and products are each at their lowest found, and apart, from runs that aren't among those timed here. Atoms count as bonded within 1.22 times the sum of their covalent radii plus 0.1 Å, and hollows of different stacking aren't told apart.", "search": "The learned potential PET-MAD began 18 scans and 40 guesses with the bonds half made, and refined the lowest, which it also tried at 24 other places. Another learned potential climbed from 32 copies of the lowest tops. DFT tried 2 of the lowest paths, and a lower one may exist. Moves between sites and conformers are taken to be faster than the step. One calculator jumped between all these structures, which is the likely cause of any warning on its trajectory's energy.", "known_errors": ["Against 15 barriers of small molecules on Ru, Rh, Ir and NiAl, derived from measurements (three are those of functionals that match molecular beams, one of them RPBE), the mean absolute error was 0.41 eV (46% of the mean size) in rev-vdW-DF2, 0.50 (55%) in r²SCAN+rVV10, 0.35 (39%) in optB88-vdW and 0.16 (18%) in RPBE. On average rev-vdW-DF2 put the 7 from the gas 0.56 eV (77%) too low, the 5 splittings on the surface 0.29 eV (31%) too low and the 3 recombinations 0.28 eV (22%) too high. In rev-vdW-DF2, 29 differences between them of over 0.2 eV (0.87 on average) were 58% off, and 86% had the right sign. So rev-vdW-DF2 missed our pass mark (0.2 eV and 25%, with differences under 50% off and 85% right in sign). RPBE met it. Trends between faces are barely tested. No measured case had a halogen, a precursor or a large ligand, or was on Mo or a silicide.", "A random 162 steps were searched again on PET-MAD alone, about three times as hard and from another seed. In rev-vdW-DF2 its top was over 0.1 eV lower (about 14% of a typical barrier) in 24, and that much higher in 11. Only 10 of the lower ones were converged saddles that lead to the products, and those were at most 0.5 eV lower.", "As a test of the program alone, VASP made r²SCAN+rVV10 single points on the same structures for 1099 steps of smaller fragments without spin. Its barriers differed from our DFT code's by a mean 0.004 eV (0.6% of their mean size), and by at most 0.03."], "outcome": "The top is a saddle that was converged on DFT's forces, with a negative curvature along its mode. DFT relaxations from its two sides gave the structures before and after it. Those could stop at 0.05 eV/Å, so either may be a shelf and no true minimum.", "top_above_the_reactants_eV": {"rev-vdW-DF2": 1.89, "r²SCAN+rVV10": 1.92, "optB88-vdW": 1.97, "RPBE": 2.01, "range": "0.12 eV, 6% of their mean size (0.08 eV without RPBE)"}, "reaction_energy_eV": {"rev-vdW-DF2": 1.33, "r²SCAN+rVV10": 1.17, "optB88-vdW": 1.24, "RPBE": 1.33, "range": "0.16 eV, 13% of their mean size (0.16 eV without RPBE)", "signs": "agree"}, "rates": {"about": "By transition-state theory, at kT/h over the highest in free energy of the top and the two sides, with no tunnelling, diffusion or count of equivalent paths. Where two fragments meet, a constant is per site, and is to be multiplied by both coverages. The adsorbate's atoms vibrate harmonically on a rigid slab, with imaginary modes and those under 50 cm⁻¹ raised to that, which understates the entropy of what is loosely bound.", "°C": [200, 300, 400], "forward": {"rev-vdW-DF2_zero_point_change_to_the_top_eV": -0.16, "rev-vdW-DF2_prefactor_over_the_top_at_300_°C_per_s": "3.7e+12", "log10_rate_constant_per_s": {"rev-vdW-DF2": [-5.9, -2.6, -0.3], "r²SCAN+rVV10": [-6.1, -2.8, -0.5], "optB88-vdW": [-6.7, -3.3, -0.9], "RPBE": [-7.1, -3.6, -1.2], "range": [1.2, 1.0, 0.9], "range_without_RPBE": [0.8, 0.7, 0.6]}}, "backward": {"rev-vdW-DF2_zero_point_change_to_the_top_eV": 0.01, "rev-vdW-DF2_prefactor_over_the_top_at_300_°C_per_s": "4.9e+12", "log10_rate_constant_per_s": {"rev-vdW-DF2": [6.7, 7.7, 8.5], "r²SCAN+rVV10": [4.7, 6.1, 7.1], "optB88-vdW": [4.8, 6.2, 7.2], "RPBE": [5.4, 6.7, 7.6], "range": [2.0, 1.6, 1.4], "range_without_RPBE": [2.0, 1.6, 1.4]}}}, "in_rev-vdW-DF2": {"apart": {"CH2CCH*": "C to 1 Ti (×2)", "CHCCH*": "C to 1 Ti (×2)", "H*": "H to 1 Ti"}, "along_the_path": {"before": {"eV_against_the_top_on_the_structures_mesh": -1.91, "parting_C4–H6_Å": 1.09, "bonded": "C to 1 Ti (×2)"}, "top": {"eV_against_the_top_on_the_structures_mesh": 0.0, "parting_C4–H6_Å": 1.47, "bonded": "C to 1 Ti (×2); H to 1 N and 1 Ti"}, "after": {"eV_against_the_top_on_the_structures_mesh": -0.25, "parting_C4–H6_Å": 2.18, "bonded": "C to 1 Ti (×2); H to 1 N"}}, "at_the_top": {"bonds_to_the_slab_Å": {"C1–Ti(s)": [2.29], "C4–Ti(s)": [2.21], "H6–N(s)": [1.27], "H6–Ti(s)": [2.05]}, "own_bonds_Å": {"C1–H2": 1.08, "C1–C3": 1.28, "C3–C4": 1.35, "C4–H5": 1.1}, "bader_charge_e": -0.63, "bader_charges_e": {"C1": -0.27, "H2": 0.07, "C3": -0.37, "C4": -0.41, "H5": 0.04, "H6": 0.32}, "work_function_eV": {"clean": 3.17, "with_it": 3.77}, "d_band_centre_of_the_bonded_atoms_when_clean_eV": 0.79, "largest_move_of_a_slab_atom_Å": 0.21, "wavenumbers_cm-1": "1265i 117 146 219 304 382 443 503 539 573 745 973 1091 1147 1234 1814 3033 3156", "structure_Å": "C1 0.00 0.00 2.30; H2 0.19 -0.97 2.76; C3 0.53 1.16 2.42; C4 0.93 2.42 2.13; H5 0.86 3.22 2.87; H6 -0.13 2.45 1.12; Ti(s) -0.19 0.08 0.02; Ti(s) 1.59 2.66 0.02; N(s) -0.67 2.22 -0.01"}}, "run_times": ["a search for a fragment's poses with the learned potential PET-MAD (102 atoms): 682 s on 16 vCPUs (Intel Xeon).", "a search for a step's saddles with the learned potential PET-MAD (102 atoms): 708 s on 16 vCPUs (AMD EPYC).", "rev-vdW-DF2 search for a saddle and its ends in our DFT code, with the learned potential PET-MAD choosing the steps (102 atoms): 947 s on 16 vCPUs (AMD EPYC).", "rev-vdW-DF2 relaxation of a slab in our DFT code (96 atoms): 72 s on 16 vCPUs (Intel Xeon).", "rev-vdW-DF2 single point on a slab in our DFT code, with a search for lower electronic states, 3 runs (96 to 102 atoms): 50 to 327 s each on 16 vCPUs (AMD EPYC, Intel Xeon).", "r²SCAN+rVV10 single point on a slab in our DFT code, with a search for lower electronic states, 2 runs (96 to 102 atoms): 131 to 201 s each on 16 vCPUs (AMD EPYC).", "optB88-vdW single point on a slab in our DFT code, with a search for lower electronic states, 2 runs (96 to 102 atoms): 74 to 105 s each on 16 vCPUs (AMD EPYC, Intel Xeon).", "RPBE single point on a slab in our DFT code, with a search for lower electronic states, 2 runs (96 to 102 atoms): 47 to 92 s each on 16 vCPUs (Intel Xeon).", "searches for saddles and their ends with a learned potential, and not DFT (102 atoms): 33 s on one shared H100.", "rev-vdW-DF2 force constants of an adsorbate by finite differences in our DFT code (102 atoms): 1,756 s on 16 vCPUs (Intel Xeon)."]}